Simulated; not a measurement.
{"formula": "PbZrO3", "space_group": "Pbam", "property": "Seebeck coefficient against doping and temperature", "of": {"carriers": "holes"}, "method": {"name": "Boltzmann equation at a constant relaxation time, on r²SCAN's bands with spin–orbit coupling", "program": "The DFT code and BoltzTraP2 26.3.1", "known_error": "In our only tests with gaps over 1 eV in r²SCAN, on three oxides and TiCoSb, whose gaps reach 2.2 eV, it fell short of all 14 measured coefficients, typically by a third. Our checks add no k-points between the lines that a note describes, so a value can occasionally be off by several times what they show, above all where many bands cross near an edge, as in a supercell."}, "notes": ["Each mass is that of one parabolic band with as many holes and the same conductivity or Seebeck coefficient.", "The values without an axis are for grains of all orientations side by side.", "While one sign of carrier conducts, the coefficient depends on how the relaxation time changes with energy, and not on its length. The second set of values has scattering in proportion to the density of states, which in doped crystals missed measurements by more, nearly always falling short, and sometimes had the wrong sign.", "The highest power factor is sought among the dopings of 10¹⁷ to 10²¹ per cm³ that give the coefficient the carriers' own sign, and leave the Fermi level within 0.5 eV of the gap.", "Doping only moves the Fermi level in the static crystal's bands, which is crude at 10²¹ per cm³. Phonon drag and polarons are left out, and whether the crystal can be so doped or so heated isn't calculated.", "The remaining notes are on the crystal's structure and ground state.", "The gap in r²SCAN is typically 20 to 30% too narrow, by our tests.", "With spin–orbit coupling a gap in r²SCAN is usually too narrow, so it needn't be nearer the real one than the gap without."], "caution": "The crystal's structure or ground state is in some doubt; see the notes after the results.", "values": {"net_doping_per_cm3": [1e+18, 1e+19, 1e+20, 1e+21], "seebeck_coefficient_microvolt_per_K": {"300 K": [559, 363, 182, 48], "600 K": [654, 456, 262, 93], "900 K": [707, 509, 312, 131]}, "seebeck_coefficient_with_scattering_by_density_of_states_microvolt_per_K": {"300 K": [472, 279, 119, 16], "600 K": [584, 387, 198, 39], "900 K": [642, 444, 249, 69]}, "seebeck_coefficient_by_axis_microvolt_per_K": {"a": {"300 K": [580, 382, 190, 37], "600 K": [655, 456, 260, 89], "900 K": [708, 510, 314, 137]}, "b": {"300 K": [562, 366, 184, 49], "600 K": [656, 458, 264, 89], "900 K": [706, 508, 311, 127]}, "c": {"300 K": [547, 351, 175, 54], "600 K": [653, 455, 263, 98], "900 K": [707, 509, 313, 131]}}, "conductivity_over_relaxation_time_1e18_per_ohm_m_s": {"300 K": [0.033, 0.33, 3.1, 23], "600 K": [0.027, 0.27, 2.6, 20], "900 K": [0.021, 0.21, 2.0, 16]}, "conductivity_over_relaxation_time_by_axis_1e18_per_ohm_m_s": {"a": {"300 K": [0.023, 0.23, 2.3, 16], "600 K": [0.02, 0.2, 1.9, 14], "900 K": [0.015, 0.15, 1.5, 12]}, "b": {"300 K": [0.033, 0.33, 3.2, 24], "600 K": [0.028, 0.28, 2.7, 20], "900 K": [0.021, 0.21, 2.1, 16]}, "c": {"300 K": [0.043, 0.42, 3.8, 28], "600 K": [0.033, 0.33, 3.2, 24], "900 K": [0.026, 0.26, 2.5, 20]}}, "fermi_level_below_the_valence_band_top_eV": {"300 K": [-0.09, -0.03, 0.04, 0.18], "600 K": [-0.26, -0.14, -0.01, 0.16], "900 K": [-0.46, -0.28, -0.09, 0.12]}, "conductivity_mass_in_electron_masses": {"300 K": [0.86, 0.86, 0.9, 1.2], "600 K": [1.1, 1.1, 1.1, 1.4], "900 K": [1.4, 1.4, 1.4, 1.8]}, "seebeck_mass_in_electron_masses": {"300 K": [1.7, 1.7, 1.8, 1.6], "600 K": [1.7, 1.7, 1.7, 1.7], "900 K": [1.7, 1.7, 1.7, 1.7]}, "highest_power_factor_over_relaxation_time_1e10_W_per_m_K2_s": {"300 K": 11, "600 K": 22, "900 K": 30}, "doping_at_that_power_factor_per_cm3": {"300 K": 2e+20, "600 K": 3e+20, "900 K": 5e+20}, "seebeck_coefficient_at_that_power_factor_microvolt_per_K": {"300 K": 142, "600 K": 166, "900 K": 176}, "gap_of_these_bands_eV": 2.96}, "structure": {"cell": {"a": 5.915, "b": 11.827, "c": 8.219}, "sites": [["Pb", "4g", 0.2032, 0.1298, 0], ["Pb", "4h", 0.1942, 0.1237, 0.5], ["Zr", "8i", 0.2398, 0.376, 0.2504], ["O", "4e", 0, 0, 0.2966], ["O", "4f", 0, 0.5, 0.2691], ["O", "4g", 0.1987, 0.9036, 0], ["O", "4h", 0.2235, 0.8446, 0.5], ["O", "8i", 0.0326, 0.2383, 0.2201]], "relaxed_in": "r²SCAN", "starting_structure": "a measured one from the Crystallography Open Database"}, "ground_state": {"method": "r²SCAN", "program": "dft", "energy_above_hull_meV_per_atom": 34, "magnetic_order": "none"}, "notes_on_the_results": {"notes": ["The bands have a gap of 2.96 eV, against a gap of 3.26 eV without spin–orbit coupling.", "Within 0.3 eV of their top, the valence bands have maxima at Γ (one valley), at the zone-boundary point k = (0.5, 0, 0) (one valley, shared by 2 bands, 0.02 eV lower) and at a point near k = (0.32, 0, 0) (2 valleys, 0.28 eV lower). Here k is in the reciprocal axes of the conventional cell. Valleys with a barrier of under 15 meV between them count as one. Where two bands cross, the interpolation can make the crossing look like a valley.", "The sums count the calculated bands' states within 1.2 eV of the band edges, with BoltzTraP2's limit on the Fermi function's argument (fd._FD_XMAX) set to 60. For the second set, our script finds the mean squared velocity at each energy in bins of 0.005 meV, on up to eight randomly shifted k-meshes.", "BoltzTraP2 interpolated the bands from 459 k-points that symmetry leaves distinct, and misses further points near the edges by about 1 meV. The crystal's lattice planes lie up to 11.8 Å apart, so each k-point near a band edge was put on a line of 16 across the zone, at right angles to those planes. As a check, the sums were repeated with lines of half as many, and with a Fourier series that is smoother from one line to the next, each time with other random shifts. That changes the given tables of Seebeck coefficients and conductivities by 4% or less, with a coefficient's size taken as at least 86 μV/K and at most 500.", "The remaining notes are on the crystal's structure and ground state.", "The ground state's band edges weren't searched for again with spin–orbit coupling, so its gap with that may be too wide."]}, "run_times": {"this_property": ["r²SCAN+SOC single point with band energies, 7 runs (40 atoms, 16 k-points): from 4.8 min (bands at 24 k-points) to 57 min (bands at 90 k-points) on 16 vCPUs, summing to 3.6 h.", "BoltzTraP2, band interpolation and Boltzmann transport, 3 runs (40 atoms, 27 bands): from 18 s (248 irreducible k-points) to 20 s (459 irreducible k-points) on 4 vCPUs (AMD EPYC), summing to 57 s.", "BoltzTraP2, band interpolation and search for valleys (40 atoms, 27 bands, 104 irreducible k-points): 2 s on 4 vCPUs (Intel Xeon).", "Together these used 57 vCPU-hours."]}}